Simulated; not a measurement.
{"formula": "GeN2", "space_group": "Pa-3", "property": "surface energy and band edges", "of": {"face": "(1 0 0)", "termination": "N, with Ge at 0.42 Å beneath it as cut"}, "method": {"name": "r²SCAN on a slab, with HSE06 for the band edges that are marked so", "program": "dft", "known_error": "In our tests on ten faces, ionisation energies were on average 0.4 eV off in HSE06 and 0.8 in r²SCAN, and up to 1.1 and 1.7 too low (MgO), and seven faces' affinities 0.3 and 0.4 eV off on average, and up to 0.9 and 1.2; the surface energy is untested."}, "notes": ["The band edges are the crystal's own, and leave out the face's states in the gap.", "The cut breaks 18.3 Ge–N (2.01 Å) bonds per nm², for the two new faces together.", "The slab is bare and stoichiometric. A learned potential (PET-OMat) chose its cut and starting positions, from which r²SCAN relaxed it, with its middle held. A reconstruction may have been missed.", "The remaining notes are on the crystal's structure and ground state.", "The gap in r²SCAN is typically 20 to 30% too narrow, by our tests."], "caution": "Some of these results are doubtful; see the notes after them.", "values": {"surface_energy_J_per_m2": 1.89, "ionisation_energy_eV": 5.64, "electron_affinity_eV": 2.67, "ionisation_energy_hse06_eV": 6.11, "electron_affinity_hse06_eV": 2.25, "gap_at_face_eV": 1.61, "filled_surface_states_above_valence_top_eV": 0.46, "empty_surface_states_below_conduction_bottom_eV": 0.9, "tensile_surface_stress_averaged_over_directions_N_per_m": 3.4, "outer_atoms_move_out_from_slab_middle_A": {"N": 0.05}}, "structure": {"cell": {"a": 4.678}, "sites": [["Ge", "4a", 0, 0, 0], ["N", "8c", 0.4103, 0.4103, 0.4103]], "relaxed_in": "r²SCAN", "starting_structure": "a calculated one from the Open Quantum Materials Database", "slab": {"atoms": 60, "thickness_A": 23.4, "surface_cell": {"a": 4.68, "b": 4.68, "gamma": 90.0}}}, "ground_state": {"method": "r²SCAN", "program": "dft", "energy_above_hull_meV_per_atom": 325, "magnetic_order": "none"}, "notes_on_the_results": {"notes": ["The face's states suggest that broken Ge–N bonds are left dangling, and a face that rebonds can have a far lower energy and other band edges."]}, "run_times": {"this_property": ["The learned potential PET-OMat, first guess at the structure, which DFT may not use (12 atoms): 6 s on 4 vCPUs (AMD EPYC).", "The learned potential PET-OMat, screening and relaxations of candidate slabs, 3 runs (at most 128 atoms): from 7.5 min (1 face) to 12 min (9 faces) on 16 vCPUs (AMD EPYC), summing to 27 min.", "r²SCAN relaxation in a fixed cell (36 atoms, 16 k-points, cell with vacuum, 6 steps): 39 s on 4 vCPUs (AMD EPYC 9R45).", "r²SCAN relaxation in a fixed cell, 7 runs (cell with vacuum): from 19 s (60 atoms, 16 k-points, 3 steps) to 2.8 min (96 atoms, 32 k-points, 6 steps) on 16 vCPUs, summing to 9.1 min.", "r²SCAN single point, 5 runs: from 4 s (12 atoms, 150 k-points) to 97 s (60 atoms, 25 k-points, cell with vacuum) on 4 vCPUs, summing to 3.2 min.", "r²SCAN single point, 7 runs: from 18 s (12 atoms, 2,232 k-points) to 3.3 min (96 atoms, 72 k-points, cell with vacuum) on 16 vCPUs, summing to 8.8 min.", "r²SCAN single point with band energies (60 atoms, 25 k-points, bands at 28 k-points, cell with vacuum): 52 s on 16 vCPUs (AMD EPYC).", "r²SCAN single point with band energies (12 atoms, 5×5×5 k-mesh, bands at 1 k-point): 5 s on 4 vCPUs (Intel Xeon Platinum 8488C).", "HSE06 single point with band energies, 2 runs (12 atoms, 5×5×5 k-mesh): 13 s (bands at 2 k-points) and 15 s (bands at 1 k-point) on 16 vCPUs.", "HSE06 single point, 3 runs (cell with vacuum): from 66 s (36 atoms, 9 k-points) to 56 min (60 atoms, 10 k-points) on 16 vCPUs (AMD EPYC), summing to 92 min.", "Together these used 37 vCPU-hours.", "These runs were for 3 cuts of its faces together."]}}